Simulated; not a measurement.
{"formula": "CuRhO2", "space_group": "R-3m", "property": "doping limits", "method": {"name": "r²SCAN supercells of the charged native defects, at one k-point, corrected for their size, and set against HSE06's band edges", "program": "VASP 6.6.1, with our DFT code for the band edges and the permittivity, and pydefect 0.10.1 for the correction", "known_error": "Where two crystals' limits differed by 0.75 eV or more, the one with the lower value had reached the higher measured carrier density in 26 of 26 p-type pairs, mostly against three oxides, and 36 of 47 n-type ones, and in wide gaps the limits can be too hopeful by 0.7 eV or more."}, "notes": ["The limits are from vacancies of Cu, Rh and O; interstitial Cu, Rh and O; the antisites O on Cu, O on Rh, Cu on O, Rh on O, Rh on Cu and Cu on Rh. Net charges are in brackets, with any spin. With its electrons paired, each is taken at its usual charges, or, if it has none, at growing charges of both signs, up to one that is too great for it, and beyond 4 only as far as its ions' full charges lead. Unpaired electrons are tried where one of those states has a level for them. A listed state needn't be the defect's stable one anywhere in the gap, and at a high charge may include carriers that the host traps beside it. The supercell has 72 atoms, and its images lie 9.6 Å apart. There, at one mean-value k-point, away from Γ, VASP relaxed 92 defect structures with PBEsol, and then, with r²SCAN, each defect's best at each charge that it held. A relaxation stops, often at its first step in the second functional, once it is predicted to gain under 4 meV more in the first or 8 meV in the second, and that gain is counted. One that runs out of steps may have up to 50 meV left. The size correction (after Kumagai and Oba) uses a static permittivity of 9.2 to 12.3 by axis.", "A limit is the Fermi level at which the first of these native defects costs nothing, and says nothing of whether a dopant dissolves or is shallow.", "The remaining notes are on the crystal's structure and ground state.", "r²SCAN puts Cu's and Ag's filled d levels too high, so such a compound's gap is typically 0.8 to 1.5 eV too narrow, and can close."], "values": {"host_band_gap_eV": 2.25, "p_type_limit_above_valence_band_eV": -0.74, "n_type_limit_below_conduction_band_eV": 0.46, "growth_for_these_limits": "the best for each doping"}, "structure": {"cell": {"a": 3.085, "c": 17.024}, "sites": [["Cu", "3a", 0, 0, 0], ["Rh", "3b", 0, 0, 0.5], ["O", "6c", 0, 0, 0.1072]], "relaxed_in": "r²SCAN", "starting_structure": "a measured one from the Crystallography Open Database"}, "ground_state": {"method": "r²SCAN", "program": "our DFT code", "energy_above_hull_meV_per_atom": 0, "magnetic_order": "none"}, "notes_on_the_results": {"notes": ["Aligned by the mean electrostatic potential, HSE06's valence-band top lies 0.80 eV below r²SCAN's, and its conduction-band bottom 0.47 eV above r²SCAN's, whose gap is 0.98 eV with the supercell's settings. The chemical potentials are bounded by the crystal's competing phases, calculated in our DFT code with r²SCAN at 0 K, and by O₂ at 1000 K and 1 bar, with free energies from CODATA and the NIST-JANAF tables. Any lower form of its own formula is ignored.", "p-type limit: −0.74 eV, counted from the valence-band top into the gap, and so inside the band. Only with the Fermi level there would Rh on Cu (+, spin 1/2) cost nothing. This is in the growth that favours p-type doping most, with chemical potentials, counted from the elements at 0 K, of −0.31 eV for Cu, −0.43 eV for Rh and −1.23 eV for O, in equilibrium with solid CuO from the Materials Project and solid CuRh₂O₄ (structure by analogy).", "In that growth, with the Fermi level at the valence-band top, the formation energies, in the order in which the donors would pin it, are 0.74 eV for Rh on Cu (+, spin 1/2), 1.55 eV for O on Rh (2+, spin 1/2), 1.95 eV for Rh on Cu (2+, spin 1), 2.42 eV for interstitial Rh (2+, spin 3/2), 2.57 eV for O on Cu (2+, spin 1/2), 1.42 eV for interstitial Cu (+), 3.48 eV for Rh on O (2+, spin 3/2), 1.98 eV for O on Rh (+, spin 1), 6.95 eV for Rh on O (3+), 2.41 eV for Cu on O (+), 2.93 eV for interstitial Rh (+, spin 1), 3.43 eV for O on Cu (+, spin 1) and 3.87 eV for Rh on O (+, spin 1). Where a defect costs more at a greater charge, by these energies it never takes that charge with the Fermi level in the gap. Rh on Cu (+, spin 1/2) has 2 O at 1.93 Å, where Cu had 2 O at 1.83 Å.", "n-type limit: 0.46 eV, counted from the conduction-band bottom into the gap. With the Fermi level there, the Cu vacancy (−) and Cu on Rh (−, spin 1/2) cost nothing. This is in the growth that favours n-type doping most, with chemical potentials, counted from the elements at 0 K, of −0.23 eV for Cu, 0.00 eV for Rh and −1.49 eV for O, in equilibrium with elemental Rh.", "In that growth, with the Fermi level at the conduction-band bottom, the formation energies, in the order in which the acceptors would pin it, are −0.46 eV for the Cu vacancy (−), −0.46 eV for Cu on Rh (−, spin 1/2), −0.49 eV for Cu on Rh (2−), 0.06 eV for the Rh vacancy (3−), 0.36 eV for the Rh vacancy (2−, spin 1/2), 1.70 eV for O on Rh (3−, spin 1), 3.03 eV for O on Rh (4−, spin 1/2), 1.88 eV for O on Rh (2−, spin 1/2), 2.01 eV for interstitial O (2−), 3.04 eV for Cu on O (3−), 1.08 eV for interstitial O (−, spin 1/2), 3.00 eV for Cu on O (2−, spin 1/2), 2.28 eV for O on Cu (−), 2.50 eV for O on Rh (−, spin 1), 3.34 eV for Cu on O (−) and 3.47 eV for Rh on O (−). Where a defect costs more at a greater charge, by these energies it never takes that charge with the Fermi level in the gap. Around the Cu vacancy (−), its 2 nearest O (at first 1.83 Å away) move by under 0.05 Å on average.", "The O vacancy (2+), the O vacancy (+), interstitial Rh (3+), O on Cu (3+), O on Cu (4+), O on Rh (3+), Cu on O (3+), Cu on O (2+), Rh on O (5+), Rh on O (4+) and Rh on Cu (3+) are left out, since each doesn't hold that charge here, and takes electrons from the valence band or from distant atoms. O on Cu (3−), O on Cu (2−), O on Rh (5−), Rh on O (3−) and Rh on O (2−) are left out, since each doesn't hold that charge here, and gives electrons to the conduction band or to distant atoms. Whether a defect holds a charge was tested only in PBEsol or r²SCAN, so a state that is left out might be held with the Fermi level between r²SCAN's band edge and HSE06's. Both limits lie beyond r²SCAN's own band edges, so such a state could pin the Fermi level sooner. A hole or an electron in a wide orbital that is made of a band's own states is taken to move with that band's edge from r²SCAN to HSE06. The formation energies above include that change, which is 0.80 eV for O on Cu (+, spin 1), 0.80 eV for O on Cu (2+, spin 1/2), 3.22 eV for Rh on O (3+), 1.61 eV for Rh on Cu (2+, spin 1), 0.95 eV for interstitial O (2−) and 0.95 eV for O on Rh (4−, spin 1/2). Far inside a band, a charge state that wasn't calculated can form first. So may one that the defect doesn't hold at the band's edge. Such a limit can therefore be too hopeful, by up to about 1 eV."]}, "run_times": {"this_property": ["Our DFT code, r²SCAN single point (4 atoms, 256 k-points): 4 s on 4 vCPUs (AMD EPYC).", "Our DFT code, HSE06 single point with band energies (4 atoms, 432 k-points, bands at 4 k-points): 44 s on 16 vCPUs (AMD EPYC).", "Our DFT code, r²SCAN single point with band energies (4 atoms, 400 k-points, bands at 4 k-points): 6 s on 4 vCPUs (AMD EPYC).", "Our DFT code, r²SCAN DFPT Γ-point phonons, permittivity and Born charges with their ground state (4 atoms, 500 k-points, further k-points of its own for the field's response): 29 s on 4 vCPUs (Intel Xeon Platinum 8488C).", "pydefect, finite-size charge corrections, 138 runs: 2 to 7 s each on 4 vCPUs, summing to 5.4 min.", "Its runs, timed or not, include those on the perfect crystal, and any on an element, but not those behind its hull of competing phases."]}}